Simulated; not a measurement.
{"formula": "SrAl12O19", "space_group": "P6_3/mmc", "property": "surface energy and band edges", "of": {"face": "(1 0 -1 0)", "termination": "Sr (out of SrAl6O2), with O at 0.15 Å, half a plane of O at 0.79 Å, Al6O2 (out of SrAl6O2) at 1.61 Å and 2 O at 1.72 Å beneath it as cut"}, "method": {"name": "r²SCAN on a slab, with HSE06 for the band edges that are marked so", "program": "dft", "known_error": "In our tests on ten faces, ionisation energies were on average 0.4 eV off in HSE06 and 0.8 in r²SCAN, and up to 1.1 and 1.7 too low (MgO), and seven faces' affinities 0.3 and 0.4 eV off on average, and up to 0.9 and 1.2; the surface energy is untested."}, "notes": ["The band edges are the crystal's own, and leave out the face's states in the gap.", "The cut isn't flat, but goes round some atoms.", "The cut breaks 14.7 Al–O (1.75 to 1.99 Å) and 6.5 Sr–O (2.74 to 2.79 Å) bonds per nm², for the two new faces together.", "The slab is bare and stoichiometric. A learned potential (PET-OMat) chose its cut and starting positions, from which r²SCAN relaxed it, with its middle held. A reconstruction may have been missed.", "The remaining notes are on the crystal's structure and ground state.", "The gap in r²SCAN is typically 20 to 30% too narrow, by our tests."], "caution": "Some of these results are doubtful; see the notes after them.", "structure": {"cell": {"a": 5.572, "c": 21.923}, "sites": [["Sr", "2c", "1/3", "2/3", 0.25], ["Al", "2a", 0, 0, 0], ["Al", "2b", 0, 0, 0.25], ["Al", "4f", "1/3", "2/3", 0.5284], ["Al", "4f", "1/3", "2/3", 0.6906], ["Al", "12k", 0.1682, 0.3364, 0.1088], ["O", "4e", 0, 0, 0.1495], ["O", "4f", "1/3", "2/3", 0.0543], ["O", "6h", 0.8184, 0.6368, 0.25], ["O", "12k", 0.1548, 0.3096, 0.552], ["O", "12k", 0.4976, 0.9952, 0.1482]], "relaxed_in": "r²SCAN", "starting_structure": "a calculated one from the Materials Project", "slab": {"atoms": 320, "thickness_A": 24.1, "surface_cell": {"a": 5.57, "b": 21.92, "gamma": 90.0}}}, "values": {"surface_energy_J_per_m2": 2.03, "ionisation_energy_eV": 6.4, "electron_affinity_eV": 0.84, "ionisation_energy_hse06_eV": 7.15, "electron_affinity_hse06_eV": 0.6, "gap_at_face_eV": 3.64, "filled_surface_states_above_valence_top_eV": 0.78, "empty_surface_states_below_conduction_bottom_eV": 1.13, "tensile_surface_stress_averaged_over_directions_N_per_m": 2.8, "outer_atoms_move_out_from_slab_middle_A": {"Sr": -0.05}}, "ground_state": {"method": "r²SCAN", "program": "dft", "energy_above_hull_meV_per_atom": 0, "magnetic_order": "none"}, "notes_on_the_results": {"notes": ["Relaxing forms new Al–O bonds of 1.92 Å in place of severed ones.", "It moves Al atoms by up to 1.2 Å, so the values are of a face that has rearranged, and may no longer end as it was cut."]}, "run_times": {"this_property": ["The learned potential PET-OMat, first guess at the structure, which DFT may not use (64 atoms): 13 s on 4 vCPUs (AMD EPYC).", "The learned potential PET-OMat, screening and relaxations of candidate slabs, 10 runs: from 8 s (at most 128 atoms) to 16 min (at most 200 atoms, 4 faces) on 16 vCPUs, summing to 58 min.", "r²SCAN single point, 19 runs: from 20 s (64 atoms, 300 k-points) to 12 min (192 atoms, 30 k-points, cell with vacuum) on 16 vCPUs (AMD EPYC), summing to 57 min.", "r²SCAN single point, 5 runs (64 atoms): from 22 s (32 k-points) to 57 s (24 k-points) on 4 vCPUs (AMD EPYC), summing to 3.1 min.", "r²SCAN single point, 3 runs (320 atoms, 30 k-points, cell with vacuum): 15 to 53 min each on 32 vCPUs, summing to 1.7 h.", "r²SCAN relaxation in a fixed cell, 10 runs (cell with vacuum): from 56 s (192 atoms, 3 k-points, 7 steps) to 27 min (320 atoms, 14 k-points, 7 steps) on 16 vCPUs (AMD EPYC), summing to 62 min.", "r²SCAN single point with band energies, 3 runs (320 atoms, bands at 13 k-points, cell with vacuum): from 4.4 min (4 k-points) to 14 min (30 k-points) on 16 vCPUs (AMD EPYC), summing to 24 min.", "r²SCAN single point with band energies (64 atoms, 16 k-points, bands at 1 k-point): 12 s on 4 vCPUs (AMD EPYC).", "r²SCAN single point with band energies (320 atoms, 30 k-points, bands at 12 k-points, cell with vacuum): 29 min on 32 vCPUs (Intel Xeon).", "HSE06 single point (64 atoms, 16 k-points): 36 s on 16 vCPUs (AMD EPYC).", "HSE06 single point, 4 runs (192 atoms, cell with vacuum): from 2.2 h to 6.4 h (both of those: 3 k-points) on 32 vCPUs (Intel Xeon), summing to 17 h.", "Together these used 658 vCPU-hours.", "These runs were for 6 cuts of its faces together."]}}